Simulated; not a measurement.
{"formula": "Bi2MnTe4", "space_group": "R-3m", "property": "the optical frequencies, with the atoms that move in each", "method": {"name": "lattice dynamics at Γ, starting from the crystal as relaxed in optB88-vdW", "program": "VASP 6.6.1", "run_in": "optB88-vdW", "as_run": ["VASP calculated the vibrations at Γ from displacements in optB88-vdW, for the relaxed crystal, in its magnetic order and averaged over that order's domains."], "in_general": "The harmonic frequencies at the zone centre of the primitive cell are calculated in the ground state's own method and magnetic order, for a metal or an insulator. They leave out the longitudinal shift, anharmonicity and the rest of the zone, so they can't show that a crystal is stable. Against 15 or more crystals' measurements, r²SCAN's and HSE06's highest frequency was typically 2 or 3% off, more if soft. Our DFT code gives the force constants, or VASP the forces on displaced atoms, from which our own scripts take them. The scripts impose the crystal's symmetry and the acoustic sum rule, and find the modes."}, "notes": ["VASP calculated the vibrations at Γ from displacements in optB88-vdW, for the relaxed crystal, in its magnetic order and averaged over that order's domains."], "structure": {"cell": {"a": 4.349, "c": 41.45}, "sites": [["Bi", "6c", 0, 0, 0.4222], ["Mn", "3a", 0, 0, 0], ["Te", "6c", 0, 0, 0.1314], ["Te", "6c", 0, 0, 0.2968]], "relaxed_in": "optB88-vdW", "starting_structure": "a measured one from the Crystallography Open Database"}, "values": {"lowest_optical_vibration_at_Γ_in_cm⁻¹": 28, "highest_vibration_at_Γ_without_the_longitudinal_shift_in_cm⁻¹": 145}, "notes_on_the_results": {"notes": ["Optical vibrations at Γ in cm⁻¹, each with the element that has the largest share of its kinetic energy: 28 (×2, 68% Bi), 47 (54% Bi), 52 (×2, 56% Te), 69 (×2, 87% Te), 80 (81% Te), 89 (×2, 57% Te), 104 (×2, 81% Te), 112 (100% Te), 118 (×2, 59% Mn), 124 (59% Mn), 143 (54% Te), 145 (37% Te). In a polar crystal these are the transverse frequencies.", "Each element's frequency in cm⁻¹, if one of its atoms moved in every primitive cell, all in step, with the other atoms held, as a root mean square over sites and directions: Bi 74, Mn 111 and Te 87. The root mean square of all the frequencies at Γ, with the three acoustic ones as zero, is 87 cm⁻¹."]}, "run_times": {"this_calculation": ["VASP, optB88-vdW forces in one displaced cell for Γ phonons, 14 runs (14 atoms, 100 k-points, spin-polarised): 7.9 to 28 min each on 16 vCPUs, summing to 3.3 h."]}}